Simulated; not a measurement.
{"material": "CuPd(110) on Ni₂B(112) (CuAl₂ structure)", "family": "metal films on borides", "design": {"metal": "CuPd(110)", "substrate": "Ni2B(112)"}, "interface": "CuPd(110) on Ni₂B(112) (CuAl₂ structure)", "metal_structure": "caesium chloride", "model": "A clean film on a clean face, at 0 K. It is strained to a common cell with at least six of its atoms to a layer, and never to a smaller one or a multiple of that, even where the two lattices match, so it usually meets the face at many different sites. The work of adhesion is the work to part them, or twice the metal's surface energy if that is less. The contact angle follows from it by the Young–Dupré equation.", "method": "r²SCAN+rVV10 with PAW at 450 eV, in the DFT code. The learned potential PET-MAD searched for the face's reconstruction and the film's placing, and DFT relaxed the lowest that it found, with the ceramic's lower half held and the film's outer layers rigid. There is no dipole correction. Each material's crystal and surface energy, and an insulator's band edges, were calculated once beforehand, and aren't among this design's timed runs.", "check_against_measurements": {"summary": "The work of adhesion was compared with published wetting, mostly read at second hand (Samsonov 1973, Passerone 2006 and 2007, and others). Nearly all is of liquid drops, whose works were divided by 0.78, the median ratio of the liquids' measured tensions to the calculated surface energies. On 18 pairs, changes were 1.21 J/m² off, against 1.36 for predicting none. All 18 were calculated to wet fully, though 13 were measured at over 90°, perhaps on oxidised faces. Each value is then twice the metal's surface energy, whatever the substrate. With one disputed pair, Cu on TiB₂, the method is no better than predicting no change. The height is unchecked. Those pairs are all on TiB₂, ZrB₂ and HfB₂, so the other borides are unchecked, as are films of Sb, Bi and compounds.", "properties": {"work of adhesion": {"bar": "missed, with an error in a change of 1.21 J/m² where at most 0.45 was allowed, and 55% of signs right where 80% were needed", "least_change_taken_as_resolved": "1.3 J/m²"}}}, "warnings": ["The film is perfectly ordered, and none of its elements is let gather at a face. Its contact angle is only formal."], "work_of_adhesion_J_per_m2": 3.83, "work_to_part_J_per_m2": 3.83, "work_to_part_before_sides_relax_J_per_m2": 4.35, "work_to_part_by_PET_MAD_J_per_m2": 3.2, "given_back_as_sides_relax_J_per_m2": {"film": 0.39, "ceramic": 0.13}, "contact_angle_degrees": 16, "metal_surface_energy_J_per_m2": 1.95, "ceramic_surface_energy_mean_of_both_faces_J_per_m2": 2.88, "first_layer_above_highest_ceramic_atom_angstrom": 1.54, "first_layer_to_nearest_ceramic_atom": {"Cu–Ni": {"least_angstrom": 2.27, "mean_angstrom": 2.4, "film_atoms": 9, "film_atoms_near_the_least": 9, "near_means_within_angstrom": 0.35}, "Cu–B": {"least_angstrom": 2.15, "mean_angstrom": 2.46, "film_atoms": 9, "film_atoms_near_the_least": 6, "near_means_within_angstrom": 0.35}, "Pd–Ni": {"least_angstrom": 2.38, "mean_angstrom": 2.5, "film_atoms": 9, "film_atoms_near_the_least": 9, "near_means_within_angstrom": 0.35}, "Pd–B": {"least_angstrom": 2.15, "mean_angstrom": 2.52, "film_atoms": 9, "film_atoms_near_the_least": 6, "near_means_within_angstrom": 0.35}}, "in_the_top_angstrom_of_a_cell_of_the_bare_face": "3 Ni and 2 B", "area_angstrom2": 113.1, "film_principal_strains": [0.0545, -0.0425], "angle_as_laid_between_film_shortest_in_plane_bond_and_face_shortest_repeat_degrees": 0.0, "k_mesh": [4, 2, 1], "crystals": ["Ni₂B is indexed in I4/mcm, with a = 4.919 Å, c = 4.199 Å, as DFT relaxed it. It started from the Crystallography Open Database's entry 1511265, which PET-MAD relaxed first.", "CuPd is indexed in Pm-3m, with a = 2.966 Å, as DFT relaxed it. It started from the Crystallography Open Database's entry 9008813, which PET-MAD relaxed first."], "structure_relaxed_by_PET_MAD": {"cell_angstrom": [[-6.957, 0.0, 0.0], [0.0, -16.251, 0.0], [0.0, 0.0, 27.168]], "elements": ["Ni", "Ni", "Ni", "Ni", "Ni", "Ni", "Ni", "Ni", "B", "B", "B", "B", "Ni", "Ni", "Ni", "Ni", "B", "B", "B", "B", "Ni", "Ni", "Ni", "Ni", "Ni", "Ni", "Ni", "Ni", "Ni", "Ni", "Ni", "Ni", "Ni", "Ni", "Ni", "Ni", "B", "B", "B", "B", "B", "B", "B", "B", "Ni", "Ni", "Ni", "Ni", "Ni", "Ni", "Ni", "Ni", "Ni", "Ni", "Ni", "Ni", "Ni", "Ni", "Ni", "Ni", "B", "B", "B", "B", "B", "B", "B", "B", "Ni", "Ni", "Ni", "Ni", "Ni", "Ni", "Ni", "Ni", "Ni", "Ni", "Ni", "Ni", "Ni", "Ni", "Ni", "Ni", "B", "B", "B", "B", "B", "B", "B", "B", "Ni", "Ni", "Ni", "Ni", "Ni", "Ni", "Ni", "Ni", "Ni", "Ni", "Ni", "Ni", "B", "B", "B", "B", "Ni", "Ni", "Ni", "Ni", "B", "B", "B", "B", "Ni", "Ni", "Ni", "Ni", "Pd", "Pd", "Pd", "Pd", "Pd", "Pd", "Pd", "Pd", "Pd", "Cu", "Cu", "Cu", "Cu", "Cu", "Cu", "Cu", "Cu", "Cu", "Pd", "Pd", "Pd", "Pd", "Pd", "Pd", "Pd", "Pd", "Pd", "Cu", "Cu", "Cu", "Cu", "Cu", "Cu", "Cu", "Cu", "Cu", "Pd", "Pd", "Pd", "Pd", "Pd", "Pd", "Pd", "Pd", "Pd", "Cu", "Cu", "Cu", "Cu", "Cu", "Cu", "Cu", "Cu", "Cu", "Pd", "Pd", "Pd", "Pd", "Pd", "Pd", "Pd", "Pd", "Pd", "Cu", "Cu", "Cu", "Cu", "Cu", "Cu", "Cu", "Cu", "Cu"], "positions_angstrom": [[-1.74, -11.503, 5.5], [-1.74, -7.44, 5.5], [-1.74, -3.377, 5.5], [-1.74, -15.566, 5.5], [-4.0, -8.563, 6.013], [-4.0, -4.5, 6.013], [-4.0, -0.437, 6.013], [-4.0, -12.626, 6.013], [-3.392, -10.548, 6.047], [-3.392, -6.485, 6.047], [-3.392, -2.422, 6.047], [-3.392, -14.61, 6.047], [-6.436, -8.563, 6.013], [-6.436, -4.5, 6.013], [-6.436, -0.437, 6.013], [-6.436, -12.626, 6.013], [-0.087, -10.548, 6.047], [-0.087, -6.485, 6.047], [-0.087, -2.422, 6.047], [-0.087, -14.61, 6.047], [-1.74, -9.461, 6.594], [-1.74, -5.398, 6.594], [-1.74, -1.335, 6.594], [-1.74, -13.524, 6.594], [-5.218, -10.55, 6.922], [-5.218, -6.487, 6.922], [-5.218, -2.424, 6.922], [-5.218, -14.612, 6.922], [-0.566, -11.515, 7.808], [-0.566, -7.452, 7.808], [-0.566, -3.39, 7.808], [-0.566, -15.578, 7.808], [-2.913, -11.515, 7.808], [-2.913, -7.452, 7.808], [-2.913, -3.39, 7.808], [-2.913, -15.578, 7.808], [-6.936, -9.49, 7.744], [-6.936, -5.427, 7.744], [-6.936, -1.365, 7.744], [-6.936, -13.553, 7.744], [-3.5, -9.49, 7.745], [-3.5, -5.427, 7.745], [-3.5, -1.364, 7.745], [-3.5, -13.553, 7.745], [-5.218, -8.464, 8.351], [-5.218, -4.402, 8.351], [-5.218, -0.339, 8.351], [-5.218, -12.527, 8.351], [-1.739, -9.418, 8.962], [-1.739, -5.355, 8.962], [-1.739, -1.292, 8.962], [-1.739, -13.481, 8.962], [-4.044, -10.422, 9.569], [-4.044, -6.359, 9.569], [-4.044, -2.297, 9.569], [-4.044, -14.485, 9.569], [-6.39, -10.422, 9.569], [-6.39, -6.36, 9.569], [-6.39, -2.297, 9.569], [-6.39, -14.485, 9.569], [-3.478, -8.391, 9.569], [-3.478, -4.328, 9.569], [-3.478, -0.265, 9.569], [-3.478, -12.454, 9.569], [0.0, -8.391, 9.569], [0.0, -4.328, 9.569], [0.0, -0.265, 9.569], [0.0, -12.454, 9.569], [-1.731, -11.427, 10.166], [-1.744, -7.366, 10.172], [-1.743, -3.296, 10.163], [-1.746, -15.494, 10.188], [-5.218, -8.302, 10.778], [-5.215, -4.243, 10.777], [-5.212, -0.175, 10.792], [-5.218, -12.374, 10.781], [-0.562, -9.319, 11.348], [-0.564, -5.267, 11.338], [-0.564, -1.203, 11.354], [-0.531, -13.404, 11.396], [-2.951, -9.317, 11.377], [-2.916, -5.271, 11.346], [-2.957, -1.191, 11.4], [-2.898, -13.408, 11.349], [-6.943, -11.336, 11.39], [-6.931, -7.281, 11.418], [-6.95, -3.208, 11.369], [-6.928, -15.426, 11.42], [-3.497, -11.353, 11.372], [-3.51, -7.286, 11.437], [-3.503, -3.232, 11.402], [-3.504, -15.398, 11.463], [-5.213, -10.278, 12.117], [-5.208, -6.244, 12.112], [-5.185, -2.165, 12.132], [-5.235, -14.372, 12.144], [-1.755, -11.34, 12.526], [-1.746, -7.264, 12.538], [-1.762, -3.218, 12.524], [-1.716, -15.387, 12.56], [-3.999, -8.193, 13.272], [-3.999, -4.202, 13.176], [-3.987, -0.025, 13.295], [-4.032, -12.279, 13.108], [-3.422, -10.303, 13.245], [-3.435, -6.19, 13.187], [-3.447, -2.162, 13.296], [-3.45, -14.293, 13.204], [-6.412, -8.223, 13.198], [-6.441, -4.095, 13.11], [-6.397, -0.14, 13.202], [-6.471, -12.166, 13.195], [-0.038, -10.231, 13.216], [-0.049, -6.208, 13.14], [-0.012, -2.152, 13.202], [-0.035, -14.307, 13.29], [-1.762, -9.275, 13.569], [-1.69, -5.22, 13.632], [-1.713, -1.185, 13.591], [-1.753, -13.339, 13.671], [-12.062, -2.518, 14.804], [-7.334, -4.348, 15.524], [-12.262, -8.092, 15.531], [-10.09, -6.262, 15.35], [-7.345, -9.926, 15.447], [-12.286, -13.842, 14.767], [-9.739, -11.495, 15.223], [-7.673, -15.308, 15.192], [-9.909, -0.758, 15.594], [-7.404, -1.734, 15.459], [-9.625, -3.351, 15.1], [-7.687, -7.156, 15.074], [-12.427, -5.781, 14.578], [-9.886, -8.892, 15.508], [-7.396, -12.554, 15.478], [-12.027, -10.527, 14.612], [-9.979, -14.372, 15.398], [-12.28, -16.285, 15.435], [-6.51, -0.646, 17.54], [-8.824, -2.54, 17.464], [-6.432, -6.153, 17.36], [-11.157, -4.392, 17.177], [-8.714, -7.893, 17.45], [-6.422, -11.555, 17.522], [-11.141, -9.932, 17.405], [-8.818, -13.298, 17.466], [-11.148, -15.218, 17.493], [-6.406, -3.272, 17.499], [-8.802, -5.229, 17.436], [-6.449, -8.868, 17.576], [-11.077, -7.117, 17.534], [-8.763, -10.62, 17.464], [-6.468, -14.209, 17.299], [-11.196, -12.622, 17.119], [-8.769, -15.923, 17.501], [-11.234, -1.777, 17.411], [-12.251, -2.539, 19.571], [-7.614, -4.344, 19.571], [-12.251, -7.956, 19.571], [-9.933, -6.15, 19.571], [-7.614, -9.762, 19.571], [-12.251, -13.373, 19.571], [-9.933, -11.567, 19.571], [-7.614, -15.179, 19.571], [-9.933, -0.733, 19.571], [-7.614, -1.636, 19.571], [-9.932, -3.442, 19.571], [-7.614, -7.053, 19.571], [-12.251, -5.247, 19.571], [-9.932, -8.859, 19.571], [-7.614, -12.47, 19.571], [-12.251, -10.664, 19.571], [-9.932, -14.276, 19.571], [-12.251, -16.081, 19.571], [-6.454, -0.733, 21.668], [-8.773, -2.539, 21.668], [-6.454, -6.15, 21.668], [-11.092, -4.344, 21.668], [-8.773, -7.956, 21.668], [-6.454, -11.567, 21.668], [-11.092, -9.762, 21.668], [-8.773, -13.373, 21.668], [-11.092, -15.179, 21.668], [-6.454, -3.441, 21.668], [-8.773, -5.247, 21.668], [-6.454, -8.859, 21.668], [-11.092, -7.053, 21.668], [-8.773, -10.664, 21.668], [-6.454, -14.276, 21.668], [-11.092, -12.47, 21.668], [-8.773, -16.081, 21.668], [-11.092, -1.636, 21.668]]}, "structure_relaxed_by_DFT": {"cell_angstrom": [[-6.957, 0.0, 0.0], [0.0, -16.251, 0.0], [0.0, 0.0, 27.168]], "elements": ["Ni", "Ni", "Ni", "Ni", "Ni", "Ni", "Ni", "Ni", "B", "B", "B", "B", "Ni", "Ni", "Ni", "Ni", "B", "B", "B", "B", "Ni", "Ni", "Ni", "Ni", "Ni", "Ni", "Ni", "Ni", "Ni", "Ni", "Ni", "Ni", "Ni", "Ni", "Ni", "Ni", "B", "B", "B", "B", "B", "B", "B", "B", "Ni", "Ni", "Ni", "Ni", "Ni", "Ni", "Ni", "Ni", "Ni", "Ni", "Ni", "Ni", "Ni", "Ni", "Ni", "Ni", "B", "B", "B", "B", "B", "B", "B", "B", "Ni", "Ni", "Ni", "Ni", "Ni", "Ni", "Ni", "Ni", "Ni", "Ni", "Ni", "Ni", "Ni", "Ni", "Ni", "Ni", "B", "B", "B", "B", "B", "B", "B", "B", "Ni", "Ni", "Ni", "Ni", "Ni", "Ni", "Ni", "Ni", "Ni", "Ni", "Ni", "Ni", "B", "B", "B", "B", "Ni", "Ni", "Ni", "Ni", "B", "B", "B", "B", "Ni", "Ni", "Ni", "Ni", "Pd", "Pd", "Pd", "Pd", "Pd", "Pd", "Pd", "Pd", "Pd", "Cu", "Cu", "Cu", "Cu", "Cu", "Cu", "Cu", "Cu", "Cu", "Pd", "Pd", "Pd", "Pd", "Pd", "Pd", "Pd", "Pd", "Pd", "Cu", "Cu", "Cu", "Cu", "Cu", "Cu", "Cu", "Cu", "Cu", "Pd", "Pd", "Pd", "Pd", "Pd", "Pd", "Pd", "Pd", "Pd", "Cu", "Cu", "Cu", "Cu", "Cu", "Cu", "Cu", "Cu", "Cu", "Pd", "Pd", "Pd", "Pd", "Pd", "Pd", "Pd", "Pd", "Pd", "Cu", "Cu", "Cu", "Cu", "Cu", "Cu", "Cu", "Cu", "Cu"], "positions_angstrom": [[-1.74, -11.503, 5.5], [-1.74, -7.44, 5.5], [-1.74, -3.377, 5.5], [-1.74, -15.566, 5.5], [-4.0, -8.563, 6.013], [-4.0, -4.5, 6.013], [-4.0, -0.437, 6.013], [-4.0, -12.626, 6.013], [-3.392, -10.548, 6.047], [-3.392, -6.485, 6.047], [-3.392, -2.422, 6.047], [-3.392, -14.61, 6.047], [-6.436, -8.563, 6.013], [-6.436, -4.5, 6.013], [-6.436, -0.437, 6.013], [-6.436, -12.626, 6.013], [-0.087, -10.548, 6.047], [-0.087, -6.485, 6.047], [-0.087, -2.422, 6.047], [-0.087, -14.61, 6.047], [-1.74, -9.461, 6.594], [-1.74, -5.398, 6.594], [-1.74, -1.335, 6.594], [-1.74, -13.524, 6.594], [-5.218, -10.55, 6.922], [-5.218, -6.487, 6.922], [-5.218, -2.424, 6.922], [-5.218, -14.612, 6.922], [-0.566, -11.515, 7.808], [-0.566, -7.452, 7.808], [-0.566, -3.39, 7.808], [-0.566, -15.578, 7.808], [-2.913, -11.515, 7.808], [-2.913, -7.452, 7.808], [-2.913, -3.39, 7.808], [-2.913, -15.578, 7.808], [-6.936, -9.49, 7.744], [-6.936, -5.427, 7.744], [-6.936, -1.365, 7.744], [-6.936, -13.553, 7.744], [-3.5, -9.49, 7.745], [-3.5, -5.427, 7.745], [-3.5, -1.364, 7.745], [-3.5, -13.553, 7.745], [-5.218, -8.464, 8.351], [-5.218, -4.402, 8.351], [-5.218, -0.339, 8.351], [-5.218, -12.527, 8.351], [-1.739, -9.418, 8.962], [-1.739, -5.355, 8.962], [-1.739, -1.292, 8.962], [-1.739, -13.481, 8.962], [-4.044, -10.422, 9.569], [-4.044, -6.359, 9.569], [-4.044, -2.297, 9.569], [-4.044, -14.485, 9.569], [-6.39, -10.422, 9.569], [-6.39, -6.36, 9.569], [-6.39, -2.297, 9.569], [-6.39, -14.485, 9.569], [-3.478, -8.391, 9.569], [-3.478, -4.328, 9.569], [-3.478, -0.265, 9.569], [-3.478, -12.454, 9.569], [0.0, -8.391, 9.569], [0.0, -4.328, 9.569], [0.0, -0.265, 9.569], [0.0, -12.454, 9.569], [-1.732, -11.433, 10.16], [-1.746, -7.362, 10.173], [-1.744, -3.301, 10.165], [-1.747, -15.494, 10.18], [-5.218, -8.313, 10.765], [-5.214, -4.258, 10.766], [-5.214, -0.194, 10.775], [-5.222, -12.389, 10.765], [-0.572, -9.327, 11.327], [-0.558, -5.278, 11.332], [-0.57, -1.214, 11.333], [-0.535, -13.41, 11.374], [-2.938, -9.33, 11.348], [-2.912, -5.278, 11.337], [-2.949, -1.204, 11.378], [-2.896, -13.416, 11.33], [-6.943, -11.344, 11.374], [-6.94, -7.304, 11.374], [-6.951, -3.221, 11.343], [-6.936, -15.439, 11.382], [-3.49, -11.366, 11.355], [-3.498, -7.305, 11.398], [-3.496, -3.244, 11.375], [-3.5, -15.42, 11.408], [-5.214, -10.284, 12.073], [-5.213, -6.256, 12.1], [-5.185, -2.175, 12.11], [-5.234, -14.383, 12.108], [-1.746, -11.367, 12.501], [-1.739, -7.277, 12.53], [-1.759, -3.236, 12.512], [-1.727, -15.394, 12.534], [-4.002, -8.228, 13.214], [-4.01, -4.222, 13.146], [-3.991, -0.048, 13.236], [-4.047, -12.301, 13.073], [-3.426, -10.331, 13.177], [-3.438, -6.21, 13.127], [-3.452, -2.169, 13.264], [-3.463, -14.307, 13.159], [-6.41, -8.239, 13.154], [-6.429, -4.11, 13.078], [-6.391, -0.153, 13.15], [-6.454, -12.188, 13.163], [-0.028, -10.255, 13.154], [-0.038, -6.216, 13.123], [0.001, -2.163, 13.167], [-0.019, -14.318, 13.246], [-1.765, -9.305, 13.507], [-1.69, -5.234, 13.588], [-1.704, -1.195, 13.522], [-1.746, -13.36, 13.617], [-12.065, -2.576, 14.778], [-7.365, -4.339, 15.458], [-12.248, -8.102, 15.445], [-10.086, -6.313, 15.25], [-7.332, -9.929, 15.358], [-12.29, -13.859, 14.738], [-9.722, -11.504, 15.138], [-7.662, -15.324, 15.119], [-9.907, -0.777, 15.504], [-7.4, -1.738, 15.373], [-9.633, -3.355, 15.02], [-7.672, -7.16, 15.009], [-12.43, -5.751, 14.584], [-9.882, -8.917, 15.419], [-7.392, -12.561, 15.395], [-12.011, -10.551, 14.562], [-9.98, -14.412, 15.295], [-12.274, -16.32, 15.343], [-6.521, -0.639, 17.428], [-8.812, -2.568, 17.357], [-6.437, -6.158, 17.247], [-11.142, -4.39, 17.036], [-8.718, -7.902, 17.337], [-6.423, -11.556, 17.411], [-11.133, -9.935, 17.299], [-8.829, -13.308, 17.34], [-11.157, -15.21, 17.371], [-6.383, -3.264, 17.384], [-8.814, -5.259, 17.333], [-6.45, -8.871, 17.468], [-11.076, -7.111, 17.429], [-8.758, -10.633, 17.354], [-6.48, -14.212, 17.214], [-11.196, -12.617, 17.021], [-8.786, -15.935, 17.4], [-11.227, -1.762, 17.317], [-12.254, -2.535, 19.44], [-7.616, -4.341, 19.44], [-12.254, -7.952, 19.44], [-9.935, -6.147, 19.44], [-7.616, -9.758, 19.44], [-12.254, -13.37, 19.44], [-9.935, -11.564, 19.44], [-7.616, -15.175, 19.44], [-9.935, -0.73, 19.44], [-7.616, -1.632, 19.44], [-9.935, -3.438, 19.44], [-7.616, -7.05, 19.44], [-12.254, -5.244, 19.44], [-9.935, -8.855, 19.44], [-7.616, -12.467, 19.44], [-12.254, -10.661, 19.44], [-9.935, -14.272, 19.44], [-12.254, -16.078, 19.44], [-6.457, -0.73, 21.537], [-8.776, -2.535, 21.537], [-6.457, -6.147, 21.537], [-11.095, -4.341, 21.537], [-8.776, -7.952, 21.537], [-6.457, -11.564, 21.537], [-11.095, -9.758, 21.537], [-8.776, -13.37, 21.537], [-11.095, -15.175, 21.537], [-6.457, -3.438, 21.537], [-8.776, -5.244, 21.537], [-6.457, -8.855, 21.537], [-11.094, -7.05, 21.537], [-8.776, -10.661, 21.537], [-6.457, -14.272, 21.537], [-11.094, -12.467, 21.537], [-8.776, -16.078, 21.537], [-11.094, -1.632, 21.537]]}, "run_times": ["search of a film's placings with PET-MAD (192 atoms): 302 s on 16 vCPUs (AMD EPYC).", "r²SCAN+rVV10 relaxation of a slab, 5 runs (72 to 192 atoms): 113 to 2,134 s each on 16 vCPUs (Intel Xeon)."]}